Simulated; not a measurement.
{"formula": "Ba2Au4AlGe3", "space_group": "P-4m2", "property": "electric field gradients and quadrupole couplings", "method": {"name": "r²SCAN", "program": "dft", "known_error": "These runs use's own PAW data, which differ from the ground state's."}, "notes": ["The gradients are for atoms at rest. Vzz is the tensor's principal value of largest size. A coupling is the size of eQVzz/h, for the isotope's tabulated quadrupole moment Q (Stone, IAEA, INDC(NDS)-0833, 2021). A site's number counts its element's sites in the structure's order.", "Spin–orbit coupling is left out, which can move the gradients at and beside Au. In our tests it moved some heavy elements' by next to nothing, and Bi's in Bi₂Se₃ by over half."], "caution": "Some of these results are doubtful; see the notes after them.", "structure": {"cell": {"a": 4.578, "c": 10.799}, "sites": [["Ba", "2g", 0, 0.5, 0.2455], ["Au", "1a", 0, 0, 0], ["Au", "1b", 0.5, 0.5, 0], ["Au", "2g", 0, 0.5, 0.6221], ["Al", "1c", 0.5, 0.5, 0.5], ["Ge", "1d", 0, 0, 0.5], ["Ge", "2g", 0, 0.5, 0.8712]], "relaxed_in": "r²SCAN", "starting_structure": "a calculated one from the Alexandria database"}, "values": {"sites": {"Ba": {"Vzz_1e21_V_per_m2": 2.61, "asymmetry": 0.97, "isotope": "137Ba", "quadrupole_coupling_size_MHz": 14.9, "highest_NQR_line_MHz": 8.55}, "Au1": {"Vzz_1e21_V_per_m2": -1.33, "asymmetry": 0.0, "Vzz_axis": "along c", "isotope": "197Au", "quadrupole_coupling_size_MHz": 17.6, "highest_NQR_line_MHz": 8.78}, "Au2": {"Vzz_1e21_V_per_m2": -1.25, "asymmetry": 0.0, "Vzz_axis": "along c", "isotope": "197Au", "quadrupole_coupling_size_MHz": 16.5, "highest_NQR_line_MHz": 8.24}, "Au3": {"Vzz_1e21_V_per_m2": -2.35, "asymmetry": 0.01, "Vzz_axis": "at right angles to c", "isotope": "197Au", "quadrupole_coupling_size_MHz": 31.1, "highest_NQR_line_MHz": 15.5}, "Al": {"Vzz_1e21_V_per_m2": -1.66, "asymmetry": 0.0, "isotope": "27Al", "quadrupole_coupling_size_MHz": 5.87, "highest_NQR_line_MHz": 1.76}, "Ge1": {"Vzz_1e21_V_per_m2": -5.83, "asymmetry": 0.0, "isotope": "73Ge", "quadrupole_coupling_size_MHz": 27.6, "highest_NQR_line_MHz": 4.6}, "Ge2": {"Vzz_1e21_V_per_m2": 3.48, "asymmetry": 0.51, "isotope": "73Ge", "quadrupole_coupling_size_MHz": 16.5, "highest_NQR_line_MHz": 2.69}}}, "ground_state": {"method": "r²SCAN", "program": "dft", "energy_above_hull_meV_per_atom": 44, "magnetic_order": "none"}, "notes_on_the_results": {"notes": ["At Au2, a coarser mesh of k-points changes the gradient by 11%.", "At Au3, a coarser mesh of k-points changes the gradient by 9%.", "By Löwdin's projections in the DFT code, Au1's d orbitals hold 9.61 electrons, and dxy + dx²−y² − (dxz + dyz)/2 − dz² is +0.02, with z along the axis of Vzz; Au2's d orbitals hold 9.61 electrons, and dxy + dx²−y² − (dxz + dyz)/2 − dz² is +0.01, with z along the axis of Vzz; Au3's d orbitals hold 9.55 electrons, and dxy + dx²−y² − (dxz + dyz)/2 − dz² is +0.01, with z along the axis of Vzz. These counts move charge from anions to cations, so they compare only between sites with like neighbours, and to about 0.03 electron. A positive imbalance makes Vzz more positive, but uneven p orbitals, which aren't counted, often outweigh it.", "The gradient at Au1, Au2 and Au3 is less sure than the known error says. Those of linear gold(I) were 11 to 38% too small, and those of square-planar gold(III) up to 1.9 mm/s off, most of all where the measured one is near zero.", "At Ba, Al, Ge1 and Ge2, a coarser mesh of k-points may change the gradient by up to a quarter, or by 0.04 × 10²¹ V/m² where it is small.", "Where the asymmetry is near 1, Vzz's sign and axis say little."]}, "run_times": {"this_property": ["r²SCAN single point with electric field gradients (10 atoms, 1,690 k-points): 2.2 min on 4 vCPUs (Intel Xeon).", "r²SCAN single point with electric field gradients on a coarser k-mesh as a check (10 atoms, 784 k-points): 96 s on 4 vCPUs (Intel Xeon).", "r²SCAN single point (10 atoms, 384 k-points): 45 s on 4 vCPUs (AMD EPYC).", "Together these used 18 vCPU-minutes."]}}